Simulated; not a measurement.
{"formula": "Ba7Pt(BO3)6", "space_group": "R-3", "property": "band gap under pressure", "method": {"name": "r²SCAN, from cells of slightly less and more volume with the shape and atoms relaxed, at 0 K", "program": "dft", "known_error": "In our tests of r²SCAN on nine mostly stiff crystals without moments, the gap's dE/d ln V was on average 1.0 eV from the measured one and its dE/dP 7 meV per GPa, though a soft crystal's error per GPa can be many times that."}, "notes": ["The slopes leave out spin–orbit coupling, which can change them.", "The remaining notes are on the crystal's structure and ground state.", "In our tests on compounds of Rh, Ir, Pd, Pt or Au with oxygen or a halogen, the gap in r²SCAN was typically 30 to 50% narrower than HSE06's, which may itself be too wide.", "With spin–orbit coupling a gap in r²SCAN is usually too narrow, so it needn't be nearer the real one than the gap without."], "structure": {"cell": {"a": 13.09, "c": 9.503}, "sites": [["Ba", "3a", 0, 0, 0], ["Ba", "18f", 0.0347, 0.4668, 0.2995], ["Pt", "3b", 0, 0, 0.5], ["B", "18f", 0.0561, 0.1879, 0.2555], ["O", "18f", 0.0092, 0.2536, 0.2048], ["O", "18f", 0.0261, 0.1481, 0.3964], ["O", "18f", 0.0346, 0.8668, 0.1809]], "relaxed_in": "r²SCAN", "starting_structure": "a guess, made by putting other elements into another crystal's structure, and relaxing or resizing it with learned potentials"}, "values": {"gap_slope_with_pressure_meV_per_GPa": 24.4, "gap_slope_with_log_volume_eV": -1.71, "least_direct_gap_slope_with_log_volume_eV": -1.8, "hydrostatic_bulk_modulus_GPa": 70.2}, "ground_state": {"method": "r²SCAN", "program": "dft", "energy_above_hull_meV_per_atom": 0, "band_gap_eV": 3.03, "band_gap_with_spin_orbit_eV": 2.91, "magnetic_order": "none"}, "notes_on_the_results": {"notes": ["With 2% less and more volume (steps of 0.02 in ln V), and the shape and atoms relaxed, the pressure changes by +1.47 and −1.34 GPa, which is a bulk modulus of 70.2 GPa. Each 1% of volume changes a by 0.45% and c by 0.10%.", "The r²SCAN gap changes by +33 meV when squeezed and by −35 meV when stretched, so dE/d ln V is −1.71 eV and dE/dP is 24.4 meV per GPa.", "The least direct gap changes by +36 meV when squeezed and by −37 meV when stretched, so its dE/d ln V is −1.80 eV and its dE/dP is 25.7 meV per GPa."]}, "run_times": {"this_property": ["r²SCAN relaxation in a fixed cell, 5 runs (32 atoms, 100 k-points): from 12 s (1 step) to 26 s (6 steps) on 16 vCPUs, summing to 90 s.", "r²SCAN single point with band energies, 3 runs (32 atoms, 3×3×3 k-mesh, bands at 29 k-points): 8 to 9 s each on 16 vCPUs (AMD EPYC), summing to 26 s.", "Together these used 31 vCPU-minutes."]}}